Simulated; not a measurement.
{"formula": "C10H11CrNO2", "space_group": "P2_1/m", "property": "Bader charges", "method": {"name": "r²SCAN+rVV10, with Bader's analysis of the density", "program": "our DFT code", "known_error": "In our tests on over 100 crystals, our DFT code's and VASP's mean charges of an element differed by 0.01 e in the median, and by about 0.3 e at most, in perchlorates, where our DFT code's match a calculation with all the electrons."}, "notes": ["Sites are numbered by element in the order of the structure's list, and are given only where an element's atoms differ by 0.05 e or more.", "A Bader charge is not an oxidation state: in a salt it's usually smaller, and in an alloy it also counts how the atoms share the space.", "Our own script averages the atoms' charges, and gives any maximum of the density on a bond between two like atoms of a non-metal or metalloid to those atoms.", "The remaining notes are on the crystal's structure and ground state.", "In a crystal of molecules, the gap in r²SCAN+rVV10 was typically 35 to 45% narrower than by G₀W₀ in our tests."], "structure": {"cell": {"a": 5.677, "b": 10.385, "c": 8.344, "beta": 96.22}, "sites": [["N", "2e", 0.1816, 0.25, 0.4103], ["H", "2e", 0.5696, 0.25, 0.7843], ["H", "4f", 0.1583, 0.5402, 0.1462], ["H", "4f", 0.189, 0.0488, 0.423], ["H", "4f", 0.1729, 0.1294, 0.611], ["H", "4f", 0.2784, 0.1211, 0.9656], ["H", "4f", 0.4432, 0.1266, 0.5215], ["Cr", "2e", 0.874, 0.25, 0.0913], ["C", "2e", 0.0556, 0.25, 0.2719], ["C", "2e", 0.7551, 0.25, 0.8296], ["C", "4f", 0.129, 0.1817, 0.9264], ["C", "4f", 0.1018, 0.6393, 0.1324], ["C", "4f", 0.2506, 0.1309, 0.4969], ["C", "4f", 0.3164, 0.6316, 0.8302], ["O", "4f", 0.4375, 0.5561, 0.7761]], "relaxed_in": "r²SCAN+rVV10", "starting_structure": "a measured one from the Crystallography Open Database"}, "values": {"mean_charges_e": {"N": -1.38, "H": 0.07, "Cr": 1.26, "C": 0.18, "O": -1.25}, "charges_of_unlike_sites_e": {"C1": 0.33, "C2": -0.17, "C3": -0.16, "C4": -0.17, "C5": 0.32, "C6": 0.83}, "mean_basin_volumes_Å3": {"N": 12.2, "H": 6.3, "Cr": 9.0, "C": 10.8, "O": 18.9}}, "ground_state": {"method": "r²SCAN+rVV10", "program": "our DFT code", "energy_above_hull_meV_per_atom": 326, "magnetic_order": "none"}, "notes_on_the_results": {"notes": ["The basins leave out 3% of the cell, where the density is under 0.001 electrons per bohr³.", "The remaining notes are on the crystal's structure and ground state.", "Its volume ends 8% smaller than in the measured structure from which it began. The calculation leaves out thermal and zero-point expansion."]}, "run_times": {"this_property": ["Our DFT code, r²SCAN+rVV10 single point with Bader charges (50 atoms, 84 k-points): 27 s on 16 vCPUs (AMD EPYC)."]}}